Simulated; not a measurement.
{"formula": "La4IrSn2", "space_group": "C2/m", "property": "Bader charges", "method": {"name": "r²SCAN, with Bader's analysis of the density", "program": "our DFT code", "known_error": "In our tests on over 100 crystals, our DFT code's and VASP's mean charges of an element differed by 0.01 e in the median, and by about 0.3 e at most, in perchlorates, where our DFT code's match a calculation with all the electrons."}, "notes": ["Sites are numbered by element in the order of the structure's list, and are given only where an element's atoms differ by 0.05 e or more.", "A Bader charge is not an oxidation state: in a salt it's usually smaller, and in an alloy it also counts how the atoms share the space.", "Our own script averages the atoms' charges, and gives any maximum of the density on a bond between two like atoms of a non-metal or metalloid to those atoms.", "Electrons between the atoms, as in an electride, count as an atom's unless the density has a maximum there.", "The values leave out spin–orbit coupling."], "structure": {"cell": {"a": 11.928, "b": 4.78, "c": 8.912, "beta": 120.32}, "sites": [["La", "4i", 0.0729, 0, 0.3451], ["La", "4i", 0.3252, 0, 0.9413], ["Ir", "2a", 0, 0, 0], ["Sn", "4i", 0.3622, 0, 0.3498]], "relaxed_in": "r²SCAN", "starting_structure": "a calculated one from the Alexandria database"}, "values": {"mean_charges_e": {"La": 1.28, "Ir": -2.13, "Sn": -1.49}, "charges_of_unlike_sites_e": {"La1": 1.34, "La2": 1.22}, "mean_basin_volumes_Å3": {"La": 26.0, "Ir": 34.4, "Sn": 40.4}}, "ground_state": {"method": "r²SCAN", "program": "our DFT code", "energy_above_hull_meV_per_atom": 38, "magnetic_order": "none"}, "run_times": {"this_property": ["Our DFT code, r²SCAN single point with Bader charges (7 atoms, 450 k-points): 15 s on 16 vCPUs (AMD EPYC)."]}}